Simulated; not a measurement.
{"series": "Ions by the loss of H from MH3(NHMe2), in the gas", "what_changes": "the central atom, M", "about": "These values are gathered from the members' own records, and the series may have further members that aren't given here. A pair of members is compared in the methods that have both. The methods disagree on it if two put it in opposite orders, each by more than any stated margin, and it's otherwise too close to tell if one is within that margin. Signs are counted likewise. A percentage is null where the mean size is within the margin. Agreement between methods doesn't show that they're right.", "quantities": [{"quantity": "the threshold at 0 K of dissociative attachment, with the electron on what is lost, in eV"}, {"quantity": "the threshold at 0 K of dissociative ionisation, in eV", "methods_and_checks": ["A threshold is the least energy that an electron has to bring for the parts at rest, with no barrier or resonance calculated, and a negative one means that the step gives out energy. Single points in PySCF, in a triple-zeta basis with diffuse functions (quadruple zeta for CCSD(T)), on ωB97X-D3(BJ) structures, with a shared spin–orbit shift and, unless the value is vertical, zero-point energy. A member may never have been made. Each ion has the lowest form that any start reached. Other isomers weren't searched for, and may lie lower. The check that follows covers only the members that are marked as within it. On 16 measured thresholds of dissociative ionisation (of halomethanes, three hydrides and three carbonyls), ωB97M-V is off by a mean of 0.25 eV (2.1%), which passes the limit of 3% that was set beforehand, as do its trends."], "members": [{"member": "e⁻ + BH3(NHMe2) → BH2(NHMe2)⁺ + H + 2 e⁻", "ωB97M-V": 9.55, "PBE0-D3(BJ)": 9.53, "r²SCAN-D4": 9.59, "B2GP-PLYP-D3(BJ)": 9.42, "CCSD(T)": 9.58}, {"member": "e⁻ + AlH3(NHMe2) → AlH2(NHMe2)⁺ + H + 2 e⁻", "ωB97M-V": 9.0, "PBE0-D3(BJ)": 8.93, "r²SCAN-D4": 9.03, "B2GP-PLYP-D3(BJ)": 8.9, "CCSD(T)": 9.05}, {"member": "e⁻ + GaH3(NHMe2) → GaH2(NHMe2)⁺ + H + 2 e⁻", "ωB97M-V": 8.9, "PBE0-D3(BJ)": 8.81, "r²SCAN-D4": 8.94, "B2GP-PLYP-D3(BJ)": 8.79, "CCSD(T)": 8.94}, {"member": "e⁻ + InH3(NHMe2) → InH2(NHMe2)⁺ + H + 2 e⁻", "ωB97M-V": 8.64, "PBE0-D3(BJ)": 8.51, "r²SCAN-D4": 8.61, "B2GP-PLYP-D3(BJ)": 8.49, "CCSD(T)": 8.64}], "agreement": {"margin": 0.05, "all methods": {"on_each_member's_sign": {"agree": 4, "disagree": 0}, "on_each_pair's_order": {"agree": 6, "disagree": 0}}, "PBE0-D3(BJ) against ωB97M-V": {"on_each_member's_sign": {"agree": 4, "disagree": 0}, "on_each_pair's_order": {"agree": 6, "disagree": 0}, "mean_difference": -0.0775, "mean_absolute_difference_as_percent_of_the_mean_size": 0.9, "mean_absolute_difference_in_changes_between_members_as_percent_of_their_mean_size": 12.4}, "r²SCAN-D4 against ωB97M-V": {"on_each_member's_sign": {"agree": 4, "disagree": 0}, "on_each_pair's_order": {"agree": 6, "disagree": 0}, "mean_difference": 0.02, "mean_absolute_difference_as_percent_of_the_mean_size": 0.4, "mean_absolute_difference_in_changes_between_members_as_percent_of_their_mean_size": 7.8}, "B2GP-PLYP-D3(BJ) against ωB97M-V": {"on_each_member's_sign": {"agree": 4, "disagree": 0}, "on_each_pair's_order": {"agree": 6, "disagree": 0}, "mean_difference": -0.123, "mean_absolute_difference_as_percent_of_the_mean_size": 1.4, "mean_absolute_difference_in_changes_between_members_as_percent_of_their_mean_size": 6.0}, "CCSD(T) against ωB97M-V": {"on_each_member's_sign": {"agree": 4, "disagree": 0}, "on_each_pair's_order": {"agree": 6, "disagree": 0}, "mean_difference": 0.03, "mean_absolute_difference_as_percent_of_the_mean_size": 0.3, "mean_absolute_difference_in_changes_between_members_as_percent_of_their_mean_size": 5.7}}}, {"quantity": "the threshold at 0 K of dissociative attachment, with the electron on what remains, in eV"}]}